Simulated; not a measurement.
{"formula": "BiNi2Te3", "space_group": "R-3m", "property": "electric field gradients and quadrupole couplings", "method": {"name": "r²SCAN+rVV10", "program": "our DFT code", "known_error": "In our tests on 74 crystals, 83 quadrupole couplings of various elements lay typically 10% from the measured ones, and within 25% four times in five, though small ones can be far off."}, "notes": ["The gradients are for atoms at rest. Vzz is the tensor's principal value of largest size. A coupling is the size of eQVzz/h, for the isotope's tabulated quadrupole moment Q (Stone, IAEA, INDC(NDS)-0833, 2021, and for Bi arXiv:2503.19488). A site's number counts its element's sites in the structure's order. The gradients are calculated with harder PAW data than usual, which can change the gradients at elements other than Bi by about a tenth.", "Spin–orbit coupling is left out, which can move the gradients at and beside Bi and Te. In our tests it moved some heavy elements' by next to nothing, and Bi's in Bi₂Se₃ by over half."], "caution": "Some of these results are doubtful; see the notes after them.", "values": {"sites": {"Bi": {"Vzz_1e21_V_per_m2": 5.13, "asymmetry": 0.0, "Vzz_axis": "along c", "isotope": "209Bi", "quadrupole_coupling_size_MHz": 52.3, "highest_NQR_line_MHz": 8.72}, "Ni1": {"Vzz_1e21_V_per_m2": null}, "Ni2": {"Vzz_1e21_V_per_m2": -1.65, "asymmetry": 0.53, "isotope": "61Ni", "quadrupole_coupling_size_MHz": 6.45, "highest_NQR_line_MHz": 3.37}, "Te": {"Vzz_1e21_V_per_m2": 5.99, "asymmetry": 0.15}}}, "structure": {"cell": {"a": 7.496, "c": 17.69}, "sites": [["Bi", "6c", 0, 0, 0.2439], ["Ni", "3a", 0, 0, 0], ["Ni", "9e", 0.5, 0, 0], ["Te", "18h", 0.1651, 0.8349, 0.5916]], "relaxed_in": "r²SCAN+rVV10", "starting_structure": "a calculated one from the Alexandria database"}, "ground_state": {"method": "r²SCAN+rVV10", "program": "our DFT code", "energy_above_hull_meV_per_atom": 49, "magnetic_order": "none"}, "notes_on_the_results": {"notes": ["In 10²¹ V/m², Vzz comes out as −0.29 (asymmetry 0.00) at Ni1. That isn't given as a value, since it changes much with the k-points.", "At Bi, a coarser mesh of k-points changes the gradient by 18%.", "By Löwdin's projections, Bi's p orbital along the axis of Vzz holds 1.04 electrons, and the two across it 1.06 each on average. These counts move charge from anions to cations, so they compare only between sites with like neighbours, and to about 0.03 electron. In our tests an imbalance of under 0.2 electron followed the gradient poorly.", "The gradient at Ni2 is less sure than the known error says. In our repeats of gradients over 0.3 × 10²¹ V/m² that passed our other checks, our DFT code's and VASP's sizes differed by over a quarter at 17 of 48 sites of Ni and 12 of 44 of Ir, against 4% of all others.", "At Ni2 and Te, a coarser mesh of k-points may change the gradient by up to a quarter, or by 0.04 × 10²¹ V/m² where it is small.", "The remaining notes are on the crystal's structure and ground state.", "The crystal lies 49 meV per atom above another structure of this formula, one built by analogy with a form of Ni₂Te₃Se, in space group C2/m."]}, "run_times": {"this_property": ["Our DFT code, r²SCAN+rVV10 single point with electric field gradients, 2 runs (12 atoms, 800 eV cutoff): 15 s (7×7×7 k-mesh) and 22 s (9×9×9 k-mesh) on 16 vCPUs (AMD EPYC).", "Our DFT code, r²SCAN+rVV10 single point (12 atoms, 7×7×7 k-mesh): 17 s on 16 vCPUs (Intel Xeon).", "Together these used 14 vCPU-minutes."]}}